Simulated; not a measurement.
{"formula": "Sr2Sn", "space_group": "Pnma", "property": "orbital make-up of the electronic states", "method": {"name": "r²SCAN, with Löwdin's projections of the states", "program": "our DFT code", "known_error": "In our tests on 61 crystals, our DFT code and VASP agreed within 0.05 eV on a centre and 1 point on a share nine times in ten, but another choice of orbitals often changes a share by 10 to 60% of itself, and typically moves a centre by 0.1 eV, or by 0.3 for an early metal's d and 0.7 for a metal's p."}, "notes": ["Our DFT code projects the states on free atoms' orbitals, made orthogonal by Löwdin's method, and our own script averages over energy, so counts and shares are approximate.", "A shell's centre is the mean energy of the middle 80% of its filled states, over all its element's atoms, and its marks are the means around their 10% and 90% points. Its count includes its share of the bonds, so a formally empty shell has one too.", "Energies are from the valence-band top, and states are counted down to −17 eV. A shell may have gaps between its marks, so its centre is a mean and needn't be a level. Weight in a distant band can pull a mark far out, and the centre too.", "The shares of the highest filled and the lowest empty state are means over any states that are degenerate with them. Those within 0.3 eV can differ, since a flatter band nearby can outweigh that state.", "The rest of the states lies in shells that aren't named, such as most elements' outer s, or in no orbital, as between the atoms. Most metals' empty p shells aren't projected on, so their neighbours' counts and shares take in part of that weight.", "The empty d shell of Sr is projected on for the shares, and not for the counts.", "The d shell of Sr is wide enough to take in part of the neighbours' states, so its weight in the filled states can be too high.", "These states are calculated without spin–orbit coupling, which would split Sn 5p."], "caution": "The crystal's structure or ground state is in some doubt; see the notes after the results.", "structure": {"cell": {"a": 8.461, "b": 5.377, "c": 10.101}, "sites": [["Sr", "4c", 0.0206, 0.25, 0.1794], ["Sr", "4c", 0.1544, 0.25, 0.5744], ["Sn", "4c", 0.2518, 0.25, 0.8941]], "relaxed_in": "r²SCAN", "starting_structure": "a measured one from the Crystallography Open Database"}, "values": {"filled_shells": {"Sn 5s": {"electrons_per_atom": 1.7, "centre_eV": -6.45, "lower_mark_eV": -6.7, "upper_mark_eV": -5.6}, "Sn 5p": {"electrons_per_atom": 4.5, "centre_eV": -0.99, "lower_mark_eV": -2.1, "upper_mark_eV": -0.4}}, "shares_within_0.3_eV_of_the_valence_band_top_percent": {"Sn 5p": 64, "Sr 4d": 31, "Sn 5s": 1, "the rest": 4}, "shares_within_0.3_eV_of_the_conduction_band_bottom_percent": {"Sr 4d": 79, "Sn 5p": 6, "Sn 5s": 1, "the rest": 15}, "shares_of_the_highest_filled_state_percent": {"Sn 5p": 61, "Sr 4d": 37, "the rest": 2}, "shares_of_the_lowest_empty_state_percent": {"Sr 4d": 82, "Sn 5p": 1, "the rest": 16}}, "ground_state": {"method": "r²SCAN", "program": "our DFT code", "energy_above_hull_meV_per_atom": 0, "magnetic_order": "none"}, "notes_on_the_results": {"notes": ["The remaining notes are on the crystal's structure and ground state.", "Learned potentials relaxed some other structures of this formula and put them higher, and DFT didn't calculate them, so one may still be lower.", "At its size, the gap in r²SCAN is typically 20 to 40% too narrow, by our tests, and can be under half the real one."]}, "run_times": {"this_property": ["Our DFT code, r²SCAN single point with density of states, 2 runs (12 atoms, 72 k-points, 462-point k-mesh for the density of states): 28 to 40 s each on 16 vCPUs.", "Of these, the runs added for the analysis of the shells used 7.5 vCPU-minutes.", "Of these, the runs added for the analysis of the band edges used 11 vCPU-minutes."]}}